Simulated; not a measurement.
{"formula": "K2Ca2IrO6", "space_group": "C2/m", "property": "magnetocrystalline anisotropy and orbital moments", "method": {"name": "r²SCAN with spin–orbit coupling, in the projected form, by second variation", "program": "dft", "known_error": "Our tests hardly cover such a crystal, and so don't give its error. r²SCAN has no unique form for spins that can tilt. On 60 random magnets with small cells, in the DFT code but with older PAW data and coarser k-meshes, the spin–orbit part in its multicollinear form, which we trust less, differed from the projected form's by a median of 21%, and had the other sign for 6. In the projected form, second variation came within 10% of self-consistent runs for 56 of the 58 of those that had both."}, "notes": ["In the calculated order, spins are opposed in all of the Ir–Ir pairs at 5.67 Å and in none at 5.80 Å. The real crystal's pattern can be another.", "With so heavy an element, second variation can be a third off a self-consistent result.", "With 4d and 5d ions we have set three insulators against measurements, whose sizes are uncertain by a factor of two or three. For SrRu₂O₆ and NaOsO₃ r²SCAN gave the measured easy axis, but a smaller size, by up to about five times, or fifteen with canting left out. For (NH₄)₂ReF₆, with rubidium standing in for its ammonium, it gave about twice the size that a powder's susceptibility suggests, and the other sign.", "The anisotropy is for 0 K, and includes the dipolar energy. We haven't tested the orbital moments against measurements.", "An element's sites are numbered as they come in the structure.", "The remaining notes are on the crystal's structure and ground state.", "With spin–orbit coupling a gap in r²SCAN is usually too narrow, so it needn't be nearer the real one than the gap without.", "The magnetic orders were compared without spin–orbit coupling, which is strong on Ir, and can change which is lowest.", "r²SCAN can choose the wrong magnetic order, or give one to a crystal that really has none."], "caution": "The crystal's structure or ground state is in some doubt; see the notes after the results.", "values": {"anisotropy_constant_MJ_per_m3": 4.77, "anisotropy_energy_meV_per_magnetic_atom": 5.2, "easy_axis": "[0.46 0 1]", "hard_axis": "[1 0 −0.13]", "direction_is_clear_of_the_known_error": null, "orbital_moments_μB": {"spins along [0.46 0 1]": {"Ir": -0.032, "O1": 0.019, "O2": 0.01}, "spins along b": {"Ir": -0.019, "O1": 0.028, "O2": 0.005}}}, "structure": {"cell": {"a": 5.801, "b": 9.75, "c": 6.47, "beta": 107.09}, "sites": [["K", "4g", 0, 0.1699, 0], ["Ca", "4h", 0, 0.3366, 0.5], ["Ir", "2c", 0, 0, 0.5], ["O", "4i", 0.2194, 0, 0.3216], ["O", "8j", 0.1985, 0.1445, 0.6758]], "relaxed_in": "r²SCAN", "starting_structure": "a calculated one from the Alexandria database"}, "ground_state": {"method": "r²SCAN", "program": "dft", "energy_above_hull_meV_per_atom": 7, "magnetic_order": "antiferromagnetic"}, "notes_on_the_results": {"notes": ["These values may be far off, even in sign, since it is an insulator whose Ir has a d orbital of the minority spin that is 51% full.", "Spin–orbit coupling is added to the collinear state by second variation. In r²SCAN the spin moments within atomic spheres are Ir ±1.22, O1 ±0.17, O2 ±0.18 μB. Without spin–orbit coupling, and on a rough k-mesh, the gap is about 1.2 eV.", "The easiest direction comes out as [0.46 0 1]. Spins along b cost 5.21 meV per magnetic atom more, and along [1 0 −0.13], the hardest, 5.44. The barrier between the first two is K = 4.77 MJ/m³, to within about 0.01 from the k-points and their smearing.", "In meV per magnetic atom, the energy along b less that along [0.46 0 1] is made of +5.21 from spin–orbit coupling in second variation and +0.00 from the dipolar fields between the atoms (without a sample's shape). Half the change in each element's spin–orbit energy is K −0.04, Ca +0.08, Ir +4.57, O +0.07. That splits what two elements cause together equally between them, and would add up to the first part if second order were exact.", "Orbital moments are means over a site's atoms, projected on orthogonalised (Löwdin) atomic orbitals, in second variation, and positive where parallel to the atom's spin.", "The dipolar part is summed over the spin density of the run without spin–orbit coupling. It leaves out each atom's field on itself, taking an atom to be all the points that lie nearest to it. With touching spheres as the atoms, it would be +0.01 meV per magnetic atom, in place of +0.00.", "In its projected form, r²SCAN sees the spin density only along the direction that is being tested, so a tilt of the spins away from that direction has no exchange field.", "The finest k-mesh has 288 points, with a smearing of 0.05 eV. The directions are compared by their free energies at that smearing. The PAW data and the cutoff, of 627 eV, are the defaults of the DFT code.", "The remaining notes are on the crystal's structure and ground state.", "Without a U, the gap in r²SCAN of a compound with moments on an open d shell can be several times too narrow."]}, "run_times": {"this_property": ["r²SCAN single point (22 atoms, 36 k-points, spin-polarised): 16 s on 4 vCPUs (AMD EPYC).", "NumPy and SciPy, dipolar sum over the spin density: 9 s on 4 vCPUs (AMD EPYC).", "r²SCAN single point with force-theorem magnetic anisotropy, continued from the converged state (22 atoms, 36 k-points, 288-point k-mesh for the non-self-consistent bands, spin-polarised): 3.5 min on 4 vCPUs (AMD EPYC).", "Together these used 16 vCPU-minutes."]}}